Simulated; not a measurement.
{"material": "amorphous SiO₂/largely crystalline HfO₂ with an oxide layer of 50% Al and 50% Na", "family": "dipole layers between amorphous silica and largely crystalline hafnia", "design": {"dopant": "Na", "codopant": "Al", "share": 50}, "added_cations_1e14_per_cm2": {"Al": 3.63, "Na": 3.63}, "method": "Learned potentials made this structure. NEP89 quenched the two films, and PET-MAD relaxed them, and then, with every mass set to 25 u, melted the middle of the stack at 5000 K, held it at 3200 K for 4.5 ps, cooled it to 1400 K in 9 ps and then to 100 K, and relaxed it. r²SCAN at 500 eV (PAW, Γ point, dipole correction) then relaxed it for up to 12 steps, towards 0.12 eV/Å. Atoms tagged 0 stayed where the potentials put them, and those tagged 2 moved as one body. The undoped stacks' and crystalline oxides' values were calculated beforehand in the DFT code, with the same PAW files. A threshold shift is the vacuum step of a blank, which is the same stack with a layer of HfO₂, less this stack's.", "check_against_measurements": "This method missed its check: for six elements, differences between mean shifts were 0.32 V off, where 0.25 was allowed and predicting no change gives 0.44. That supports a large change's direction, and not its size. The other quantities are unchecked. Measured with Al alone, in other stacks: +40 mV for each 10¹⁴/cm² (Suarez-Segovia et al., IEEE Electron Device Letters), and +0.12 V for 0.56 nm of its oxide (Zheng et al., IEEE Transactions on Electron Devices, 2022). No measured shift was compared for Na.", "limits": "There is no silicon channel, gate metal or fixed charge, and the layer was put at the interface by hand. The potentials have no explicit long-range electrostatics. PET-MAD's energies favour large dipoles more than r²SCAN's do, so it probably exaggerates differences between layers. The slab's free faces can set its gap. The melt's height is fixed by an assumed volume for each oxide, which the added thickness mostly repeats.", "note": "This is one small glass. Its step scatters from glass to glass by 0.6 to 1.2 V, depending on the layer, so only the mean of many is a prediction. A state's shares are as the DFT code divides it among the atoms, and another division would give other shares.", "zero_of_the_shifts": "The blank only adds HfO₂ to HfO₂, which should shift nothing, yet its vacuum step lies 0.26 ± 0.05 V from that of the stack with no layer, for an unknown cause. So the zero of these shifts is unsure by about that much, and those from the blank were mostly more negative than the measured ones.", "threshold_shift_of_all_cells_V": {"mean": -0.811, "standard_error": 0.077, "cells": 125, "mean_from_the_stack_with_no_layer": -0.545}, "r2SCAN": {"vacuum_step_hafnia_less_silica_eV": -1.625, "slab_gap_eV": 3.87, "highest_filled_state_shares": {"Si": 0.02, "O": 0.95, "Hf": 0.01, "Na": 0.0, "Al": 0.01}, "lowest_empty_state_shares": {"Si": 0.0, "O": 0.37, "Hf": 0.63, "Na": 0.0, "Al": 0.0}, "threshold_shift_V": -0.457, "largest_force_left_eV_per_angstrom": 0.119, "dopants": {"Al": {"effective_coordination_number": 4.14, "oxygen_bond_angstrom": 1.775, "share_of_its_oxygens_on_Si": 0.71, "share_of_its_oxygens_on_Hf": 0.41}, "Na": {"effective_coordination_number": 4.23, "oxygen_bond_angstrom": 2.45, "share_of_its_oxygens_on_Si": 0.67, "share_of_its_oxygens_on_Hf": 0.5}}, "Si_O_Si_bridges": 38, "oxygens_on_one_Si": 20, "O_O_bonds": 0}, "structure_from_the_learned_potentials": {"cell_angstrom": [10.5, 10.5, 28.0], "elements": "Si Si Si O O Si O Si O O O O O Si O Si O Si O O O Si O O Si O O O O O Si Si Si O Si Si O Si O O O O Si O Si O O O O O Si Si O O O Si Si O O O Si O O Si O O O O O O O O Hf O O O Hf O O O O O O O O O O O Hf Hf O O O O Hf O Hf Hf Hf Hf Hf O O O O Hf O Hf O Hf Hf O O O O Hf O O Hf O Hf Hf Hf O O Hf Hf O Hf Hf O O O O Hf O O O O O O O O O O Na Na Al O O Na O O Al Al O Na O Al O", "tags": "1000001001111010101000100000111111001100000110100011111111101111011010001222122122122221111112211121212112121222112111222112211122122121112212211111111111111111", "positions_angstrom": [[6.086, 5.707, 15.891], [4.351, 6.326, 8.688], [2.448, 8.462, 7.839], [2.838, 4.144, 5.999], [7.627, 9.33, 5.141], [5.653, 1.527, 7.588], [5.023, 0.908, 8.916], [7.677, 0.293, 5.835], [6.146, 0.677, 6.269], [1.438, 6.758, 14.443], [0.699, 4.204, 13.139], [3.741, 6.675, 10.148], [5.384, 5.042, 10.941], [7.079, 5.138, 5.941], [7.703, 1.199, 14.094], [1.261, 4.443, 6.249], [2.602, 4.447, 10.179], [0.442, 7.311, 6.19], [3.301, 5.458, 12.544], [1.574, 8.473, 6.455], [0.241, 3.421, 5.447], [9.214, 2.897, 5.764], [7.642, 5.09, 12.164], [8.537, 1.519, 5.105], [8.112, 7.9, 5.771], [5.745, 7.101, 8.529], [7.882, 7.853, 7.392], [10.353, 6.924, 7.64], [0.186, 3.642, 10.433], [7.68, 9.734, 11.333], [0.092, 7.534, 9.152], [9.168, 9.987, 10.552], [6.711, 6.016, 11.239], [0.465, 6.136, 9.926], [7.291, 6.694, 8.381], [4.309, 4.074, 6.677], [5.405, 9.699, 12.99], [6.139, 9.117, 11.605], [3.362, 9.729, 8.187], [4.557, 2.524, 6.99], [8.149, 4.062, 5.38], [8.451, 0.153, 7.253], [8.473, 1.536, 8.122], [9.432, 8.539, 9.732], [4.05, 10.289, 9.565], [7.405, 5.312, 7.533], [1.416, 8.441, 9.09], [3.285, 7.091, 7.753], [7.002, 2.208, 8.191], [9.685, 7.836, 5.337], [3.731, 5.328, 11.04], [8.923, 2.146, 13.883], [7.685, 6.243, 9.893], [6.956, 6.126, 14.654], [8.778, 3.704, 14.529], [0.406, 3.056, 11.984], [4.024, 9.916, 14.02], [8.926, 0.894, 9.591], [10.491, 10.219, 11.451], [4.376, 4.826, 8.112], [10.481, 6.666, 15.114], [6.33, 7.492, 11.802], [2.299, 4.268, 15.052], [1.101, 4.671, 9.524], [0.984, 4.418, 7.868], [2.883, 0.207, 10.53], [4.244, 0.686, 15.077], [9.368, 2.627, 7.362], [9.391, 2.478, 12.323], [7.318, 6.586, 5.207], [1.026, 5.926, 5.611], [5.529, 4.662, 5.752], [1.394, 9.838, 18.701], [3.874, 6.358, 21.073], [6.361, 1.111, 22.832], [3.874, 9.857, 21.074], [6.369, 2.86, 18.653], [6.403, 6.358, 20.875], [1.156, 6.354, 20.896], [5.237, 4.674, 19.17], [6.36, 4.609, 22.829], [3.561, 1.104, 22.893], [5.16, 1.12, 19.125], [8.801, 8.105, 22.895], [1.115, 4.604, 22.852], [6.361, 8.114, 22.825], [9.13, 2.851, 21.081], [5.571, 6.909, 16.922], [6.393, 9.945, 18.816], [3.811, 8.164, 16.895], [5.636, 8.055, 19.257], [0.025, 4.832, 19.142], [5.049, 9.811, 17.312], [6.403, 9.865, 20.871], [2.412, 6.355, 22.476], [7.46, 2.175, 17.081], [1.644, 6.384, 18.836], [9.004, 4.805, 17.758], [10.248, 1.102, 21.375], [8.95, 1.022, 17.81], [7.654, 9.856, 22.46], [2.665, 8.151, 18.86], [1.157, 9.856, 20.895], [4.823, 4.827, 15.483], [2.467, 4.443, 18.697], [2.412, 2.853, 22.475], [6.98, 4.865, 16.986], [10.245, 4.602, 21.378], [7.988, 9.539, 17.642], [7.653, 6.355, 22.462], [2.412, 9.855, 22.476], [9.13, 9.854, 21.079], [0.086, 8.003, 19.046], [2.026, 2.619, 16.772], [6.405, 2.854, 20.873], [1.226, 2.788, 18.732], [10.311, 1.67, 14.685], [7.695, 1.083, 19.303], [7.653, 2.852, 22.462], [3.561, 8.105, 22.892], [4.992, 4.607, 21.356], [0.508, 3.377, 15.438], [3.378, 4.319, 16.767], [1.158, 2.849, 20.893], [3.876, 2.856, 21.077], [6.501, 6.214, 18.763], [3.826, 0.936, 17.158], [10.388, 5.295, 16.134], [4.991, 8.109, 21.354], [4.993, 1.107, 21.355], [2.609, 10.068, 13.225], [1.117, 8.106, 22.853], [8.799, 4.602, 22.893], [10.135, 7.895, 16.084], [10.246, 8.105, 21.378], [8.435, 6.784, 18.049], [10.446, 1.187, 19.284], [10.372, 10.024, 17.401], [1.117, 1.107, 22.852], [8.803, 1.102, 22.894], [10.067, 2.929, 17.341], [9.131, 6.354, 21.083], [3.56, 4.606, 22.89], [4.708, 2.788, 17.224], [1.521, 1.958, 12.117], [7.293, 9.561, 14.492], [0.947, 9.837, 15.134], [8.224, 5.284, 13.795], [2.492, 9.809, 16.918], [5.148, 9.356, 10.358], [8.244, 3.472, 10.579], [2.469, 1.117, 18.784], [2.784, 6.341, 17.08], [2.027, 5.323, 13.658], [1.716, 0.259, 11.806], [4.003, 8.567, 14.972], [6.074, 2.36, 15.158], [9.447, 6.472, 13.927], [9.399, 8.353, 17.632], [7.798, 4.357, 19.224]]}, "structure_after_r2SCAN": {"cell_angstrom": [10.5, 10.5, 28.0], "elements": "Si Si Si O O Si O Si O O O O O Si O Si O Si O O O Si O O Si O O O O O Si Si Si O Si Si O Si O O O O Si O Si O O O O O Si Si O O O Si Si O O O Si O O Si O O O O O O O O Hf O O O Hf O O O O O O O O O O O Hf Hf O O O O Hf O Hf Hf Hf Hf Hf O O O O Hf O Hf O Hf Hf O O O O Hf O O Hf O Hf Hf Hf O O Hf Hf O Hf Hf O O O O Hf O O O O O O O O O O Na Na Al O O Na O O Al Al O Na O Al O", "tags": "1000001001111010101000100000111111001100000110100011111111101111011010001222122122122221111112211121212112121222112111222112211122122121112212211111111111111111", "positions_angstrom": [[6.1, 5.762, 15.628], [4.351, 6.326, 8.688], [2.448, 8.462, 7.839], [2.838, 4.144, 5.999], [7.627, 9.33, 5.141], [5.653, 1.527, 7.588], [5.037, 0.912, 8.922], [7.677, 0.293, 5.835], [6.146, 0.677, 6.269], [1.471, 6.787, 14.212], [0.7, 4.171, 13.032], [3.709, 6.657, 10.14], [5.388, 5.003, 10.782], [7.079, 5.138, 5.941], [7.628, 1.224, 14.015], [1.261, 4.443, 6.249], [2.57, 4.413, 10.154], [0.442, 7.311, 6.19], [3.395, 5.37, 12.486], [1.574, 8.473, 6.455], [0.241, 3.421, 5.447], [9.214, 2.897, 5.764], [7.569, 4.978, 12.063], [8.537, 1.519, 5.105], [8.112, 7.9, 5.771], [5.745, 7.101, 8.529], [7.882, 7.853, 7.392], [10.353, 6.924, 7.64], [0.126, 3.63, 10.356], [7.656, 9.695, 11.257], [0.098, 7.526, 9.149], [9.144, 9.961, 10.516], [6.696, 5.977, 11.157], [0.472, 6.136, 9.931], [7.291, 6.694, 8.381], [4.309, 4.074, 6.677], [5.374, 9.694, 12.872], [6.136, 9.064, 11.535], [3.362, 9.729, 8.187], [4.557, 2.524, 6.99], [8.149, 4.062, 5.38], [8.451, 0.153, 7.253], [8.473, 1.536, 8.122], [9.424, 8.533, 9.685], [4.067, 10.28, 9.548], [7.405, 5.312, 7.533], [1.42, 8.436, 9.092], [3.285, 7.091, 7.753], [7.002, 2.208, 8.191], [9.685, 7.836, 5.337], [3.741, 5.272, 10.964], [8.869, 2.144, 13.803], [7.717, 6.26, 9.876], [7.033, 6.208, 14.451], [8.773, 3.72, 14.415], [0.345, 3.027, 11.878], [3.987, 9.904, 13.853], [8.906, 0.895, 9.59], [10.467, 10.182, 11.415], [4.376, 4.826, 8.112], [10.496, 6.676, 14.833], [6.297, 7.437, 11.744], [2.333, 4.292, 14.888], [1.074, 4.668, 9.502], [0.984, 4.418, 7.868], [2.91, 0.236, 10.506], [4.243, 0.698, 14.86], [9.368, 2.627, 7.362], [9.335, 2.46, 12.242], [7.318, 6.586, 5.207], [1.026, 5.926, 5.611], [5.529, 4.662, 5.752], [1.381, 9.844, 18.416], [3.887, 6.37, 20.774], [6.374, 1.124, 22.533], [3.887, 9.87, 20.775], [6.399, 2.892, 18.366], [6.416, 6.371, 20.576], [1.169, 6.366, 20.597], [5.23, 4.697, 18.854], [6.373, 4.622, 22.53], [3.575, 1.116, 22.593], [5.175, 1.127, 18.837], [8.814, 8.118, 22.596], [1.129, 4.617, 22.553], [6.374, 8.127, 22.526], [9.143, 2.863, 20.781], [5.592, 6.952, 16.657], [6.411, 9.959, 18.515], [3.836, 8.18, 16.719], [5.613, 8.077, 18.952], [0.011, 4.863, 18.855], [5.093, 9.85, 17.011], [6.416, 9.877, 20.572], [2.426, 6.368, 22.176], [7.586, 2.354, 16.818], [1.617, 6.378, 18.545], [8.988, 4.768, 17.448], [10.261, 1.115, 21.076], [8.985, 1.052, 17.495], [7.667, 9.868, 22.161], [2.635, 8.157, 18.61], [1.17, 9.868, 20.595], [4.856, 4.86, 15.217], [2.461, 4.447, 18.444], [2.425, 2.866, 22.176], [6.966, 4.902, 16.729], [10.258, 4.615, 21.079], [7.978, 9.56, 17.288], [7.667, 6.368, 22.163], [2.426, 9.868, 22.177], [9.143, 9.866, 20.779], [0.062, 8.03, 18.745], [2.116, 2.579, 16.538], [6.418, 2.866, 20.573], [1.27, 2.778, 18.465], [10.258, 1.651, 14.58], [7.701, 1.084, 18.964], [7.666, 2.865, 22.162], [3.574, 8.118, 22.592], [5.005, 4.62, 21.057], [0.556, 3.375, 15.22], [3.448, 4.34, 16.556], [1.171, 2.862, 20.594], [3.889, 2.869, 20.777], [6.533, 6.233, 18.476], [3.822, 0.968, 16.925], [10.422, 5.32, 15.883], [5.004, 8.121, 21.055], [5.006, 1.12, 21.056], [2.547, 10.035, 13.118], [1.13, 8.119, 22.553], [8.813, 4.615, 22.594], [10.104, 7.915, 15.765], [10.259, 8.118, 21.078], [8.444, 6.792, 17.74], [10.446, 1.183, 18.983], [10.374, 10.029, 17.094], [1.13, 1.119, 22.553], [8.816, 1.114, 22.595], [10.142, 2.951, 17.096], [9.144, 6.367, 20.784], [3.573, 4.619, 22.591], [4.774, 2.792, 16.946], [1.46, 1.93, 12.016], [6.902, 9.703, 14.777], [0.88, 9.811, 14.888], [8.254, 5.278, 13.621], [2.511, 9.829, 16.683], [5.146, 9.3, 10.284], [7.982, 3.23, 10.575], [2.483, 1.109, 18.572], [2.833, 6.348, 16.85], [2.048, 5.322, 13.497], [1.675, 0.235, 11.712], [4.009, 8.56, 14.799], [5.982, 2.505, 14.889], [9.512, 6.421, 13.615], [9.385, 8.358, 17.315], [7.799, 4.409, 18.96]]}, "run_times": ["melt and quench of 2 cells with the learned potential PET-MAD, 64 runs (160 atoms): 2,497 to 6,176 s each on 4 vCPUs (AMD EPYC, Intel Xeon).", "r²SCAN relaxation, 125 runs (160 atoms): 102 to 936 s each on 16 vCPUs (AMD EPYC, Intel Xeon).", "HSE06 single point, 4 runs (160 atoms): 386 to 855 s each on 16 vCPUs (AMD EPYC, Intel Xeon)."]}